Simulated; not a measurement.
{"formula": "Cs4AgAuF", "space_group": "P2_1/m", "property": "Mössbauer parameters", "of": {"nucleus": "197Au"}, "method": {"name": "r²SCAN", "program": "dft", "known_error": "Those of linear gold(I) were 11 to 38% too small, and those of square-planar gold(III) up to 1.9 mm/s off, most of all where the measured one is near zero."}, "notes": ["Spin–orbit coupling is left out, which can move the gradients at and beside Au. In our tests it moved some heavy elements' by next to nothing, and Bi's in Bi₂Se₃ by over half.", "The line was fitted to shifts from −1.47 to +2.45 mm/s, so one outside that range may be further off."], "structure": {"cell": {"a": 8.612, "b": 8.229, "c": 10.226, "beta": 107.03}, "sites": [["Cs", "2e", 0.0649, 0.25, 0.4144], ["Cs", "2e", 0.0753, 0.25, 0.8677], ["Cs", "4f", 0.4875, 0.0054, 0.7376], ["Ag", "2e", 0.7417, 0.25, 0.0559], ["Au", "2e", 0.7307, 0.25, 0.5602], ["F", "2e", 0.2575, 0.25, 0.6828]], "relaxed_in": "r²SCAN", "starting_structure": "a calculated one from the Alexandria database"}, "values": {"sites": {"Au": {"isomer_shift_mm_per_s": null, "quadrupole_splitting_mm_per_s": -0.43, "Vzz_1e21_V_per_m2": -3.8, "asymmetry": 0.68, "Vzz_axis": "along b"}}}, "ground_state": {"method": "r²SCAN", "program": "dft", "energy_above_hull_meV_per_atom": 88, "magnetic_order": "none"}, "notes_on_the_results": {"notes": ["The parameters are for atoms at rest. Velocities are for the γ ray of 77.3 keV. The splitting has the sign of eQVzz, for the ground level's tabulated quadrupole moment Q of +547 mb (Stone, IAEA, INDC(NDS)-0833, 2021).", "At Au the isomer shift comes out as +7.71 mm/s.", "At Au, a coarser mesh of k-points changes the quadrupole splitting by 0.03 mm/s.", "By Löwdin's projections in the DFT code, Au's d orbitals hold 9.83 electrons, and dxy + dx²−y² − (dxz + dyz)/2 − dz² is −0.01, with z along the axis of Vzz. These counts move charge from anions to cations, so they compare only between sites with like neighbours, and to about 0.03 electron. A positive imbalance makes Vzz more positive, but uneven p orbitals, which aren't counted, often outweigh it.", "The isomer shift is against a source in Pt, from the density at the nucleus by a straight line that is fitted to the measured shifts of 12 sites. It misses those by nearly a fifth of their range, so the shift isn't given as a value."]}, "run_times": {"this_property": ["r²SCAN single point with electric field gradients (14 atoms, 280 k-points): 41 s on 16 vCPUs (Intel Xeon).", "r²SCAN single point with electric field gradients on a coarser k-mesh as a check (14 atoms, 126 k-points): 1.8 min on 4 vCPUs (Intel Xeon).", "r²SCAN single point (14 atoms, 126 k-points): 37 s on 16 vCPUs (Intel Xeon).", "Together these used 28 vCPU-minutes."]}}